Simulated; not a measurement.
{"material": "amorphous Zn₇₅In₁₇Sn₈ oxide", "nominal_atomic_percent": {"In": 7.85, "O": 53.81, "Sn": 3.7, "Zn": 34.64}, "how_its_cells_were_made": "The learned potential PET-MAD-S 1.6 cooled 6 melts of about 101 atoms (starting temperature 2400 to 3000 K) at 54 to 200 K/ps, with its pressure corrected to DFT's, to 45% of their starting temperature, and then to 300 K in a few ps. VASP, in r²SCAN+rVV10 without spin, then relaxed each glass's atoms and volume at 0 K. Springs kept the hot anions from pairing. So fast a quench leaves more disorder than a real glass has, and the composition may really crystallise or unmix.", "cell": "Number 6 of 6. One cell's values scatter about the glass's.", "atoms_in_the_cell": {"In": 8, "O": 53, "Sn": 3, "Zn": 35}, "structure": {"method": "A learned potential's quench, last relaxed in r²SCAN+rVV10 by our DFT code.", "cubic_cell_side_angstrom": 10.787, "positions_angstrom": {"In": [[6.99, 5.77, 6.81], [1.07, 3.24, 6.0], [1.33, 9.87, 10.17], [0.31, 4.2, 1.35], [0.68, 6.75, 9.99], [8.29, 5.39, 3.86], [5.55, 2.74, 3.32], [10.11, 0.82, 1.05]], "O": [[4.29, 1.65, 6.9], [10.75, 10.67, 3.51], [3.38, 9.16, 2.87], [8.03, 1.21, 1.28], [10.74, 2.37, 2.41], [1.62, 5.03, 10.67], [2.44, 3.48, 1.81], [8.75, 4.72, 5.95], [4.07, 0.81, 0.7], [10.11, 9.93, 6.82], [2.47, 6.43, 8.63], [9.71, 6.26, 8.8], [5.81, 1.15, 9.57], [5.04, 0.76, 3.88], [3.5, 5.88, 2.78], [9.9, 2.1, 5.24], [9.5, 9.42, 1.31], [7.62, 7.46, 10.51], [2.02, 2.41, 9.66], [7.98, 9.9, 4.28], [2.89, 4.29, 6.99], [3.73, 7.08, 5.54], [0.48, 6.91, 6.43], [4.55, 4.07, 4.52], [2.39, 10.17, 5.46], [7.42, 4.34, 10.15], [2.36, 2.29, 4.6], [6.65, 6.34, 4.73], [0.52, 4.06, 8.0], [10.03, 3.0, 10.74], [2.66, 10.34, 8.67], [5.09, 8.81, 9.63], [5.59, 3.51, 1.48], [4.29, 4.0, 9.82], [7.81, 9.88, 9.2], [8.71, 4.14, 2.36], [0.93, 4.74, 4.51], [2.18, 8.07, 0.16], [10.17, 6.15, 0.92], [9.3, 7.17, 3.89], [6.48, 3.59, 6.97], [10.47, 0.47, 9.73], [1.07, 7.75, 3.0], [6.29, 9.69, 1.43], [4.77, 6.45, 0.33], [1.05, 1.54, 7.3], [8.0, 7.71, 6.94], [9.0, 2.17, 8.05], [1.37, 0.17, 1.18], [7.38, 2.42, 4.33], [5.8, 6.45, 8.27], [10.71, 8.6, 9.32], [7.34, 0.83, 6.59]], "Sn": [[2.5, 4.37, 9.0], [8.22, 2.71, 6.27], [10.77, 2.33, 8.98]], "Zn": [[10.18, 5.43, 7.17], [9.11, 2.51, 3.4], [7.03, 0.1, 10.68], [3.75, 7.44, 9.68], [1.23, 10.37, 6.95], [8.01, 8.13, 5.07], [1.01, 1.43, 3.69], [2.78, 7.43, 1.92], [8.87, 0.14, 8.02], [2.86, 1.43, 8.15], [6.03, 1.62, 7.79], [3.56, 0.87, 5.24], [6.68, 0.42, 4.84], [1.44, 9.68, 2.8], [9.73, 10.67, 5.09], [7.96, 3.15, 0.69], [2.43, 1.83, 0.87], [3.2, 8.64, 4.74], [9.01, 8.78, 10.3], [10.1, 7.7, 2.12], [5.06, 2.44, 10.76], [2.64, 4.22, 3.65], [4.62, 10.45, 2.18], [6.77, 8.17, 8.68], [7.96, 9.95, 2.36], [5.82, 5.29, 9.84], [4.75, 6.06, 4.25], [2.42, 6.4, 6.7], [5.94, 7.98, 0.56], [4.57, 3.57, 6.38], [4.35, 10.53, 9.8], [8.63, 5.79, 10.37], [0.49, 6.67, 4.51], [9.92, 8.04, 7.53], [3.94, 4.81, 1.16]]}}, "density": {"method": "The volume that VASP's r²SCAN+rVV10 gave after the learned potential's quench.", "known_error": "It was 4% from the measured density (root mean square) in 45 oxide glasses and dense films.", "g_per_cm3": 5.84}, "thermal_conductivity": {"method": "Calculated by the harmonic theory of Allen and Feldman, in r²SCAN+rVV10 without spin, by our plane-wave PAW DFT code. That relaxed the cell's atoms again at its volume, to 0.003 eV/Å, and found its force constants by perturbation theory, at 500 eV and Γ. They were interpolated to 4×4×4 wavevectors, with the long-ranged forces of the Born charges. A mode's diffusivity sums its couplings to the others by the heat flux, and we gave that sum's delta function a Gaussian's standard deviation of 0.93 meV, which is four spacings of the lower half of the modes. The modes have Bose–Einstein statistics, and the structure is frozen at every temperature. Anharmonicity, the long free paths of sound waves, any electrons' heat and a film's interfaces are left out.", "known_error": "It usually reads low, and it failed its check on films. For about 55 bulk oxide glasses at room temperature, it gave a median 0.8 of the measured value, and 0.65 to 1.1 for eight in ten. About a quarter of those were measured as diffusivities, which we multiplied by our own heat capacities. For 19 oxide and nitride films the median was 0.8 too, but that range was 0.5 to 1.6, and it predicted the changes between one laboratory's films no better than assuming none. In–Zn and In–Ga–Zn oxides read 0.45 to 0.75, and no oxide of Hf or Zr could be checked. Other temperatures are nearly unchecked, and the cold values can be much lower still, as Si₃N₄'s was at 100 K.", "at_300_k_w_per_m_k": 0.731, "along_x_y_and_z_at_300_k_w_per_m_k": [0.729, 0.748, 0.715], "by_temperature_w_per_m_k": {"100 K": 0.436, "150 K": 0.557, "200 K": 0.638, "250 K": 0.693, "300 K": 0.731, "400 K": 0.776, "500 K": 0.8, "600 K": 0.814}}, "dielectric_response": {"method": "Perturbation theory in r²SCAN+rVV10 by our DFT code, on a shifted 2×2×2 mesh, with the ions' part from the harmonic modes at Γ. One soft mode can dominate that part in a cell.", "known_error": "These weren't themselves checked against measurements. In 356 oxide cells both constants were a median 2% above those of a method in VASP, whose static constant erred by about 25% against measured oxides. That one was 1.6 to 1.8 times too high for five of nine films with much La or Zr, and only 0.4 to 0.6 of the four highest measured constants, those of Nb₂O₅, SrTa₂O₆, LaLuO₃ and a bismuth borate.", "electronic_dielectric_constant": 4.39, "static_dielectric_constant": 18.0, "mean_born_charges_e": {"In": 3.09, "O": -2.07, "Sn": 3.87, "Zn": 2.1}}, "notes_on_the_results": {"remarks": ["2 of the 6 melts showed Bragg peaks at first, and ended amorphous only when cooled again, faster."]}, "run_times": ["r²SCAN+rVV10 relaxation, perturbation theory with a field and Allen–Feldman sums in our DFT code (99 atoms): 661 s on 16 vCPUs (AMD EPYC)."]}